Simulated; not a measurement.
{"formula": "TaMnRu2", "space_group": "P4/mmm", "property": "magnetic moments under pressure", "method": {"name": "r²SCAN, from cells of slightly less and more volume with the shape and atoms relaxed, at 0 K", "program": "dft", "known_error": "In our tests of r²SCAN on three strongly magnetic metals, the net moment's fall with pressure was within 12% of the measured one in two of them, but three times too small in YFe₂, and in 29 crystals whose d ln m/d ln V was 1 or more, another meta-GGA found no magnetic order in half, and typically differed by a factor of two in the rest."}, "notes": ["The values leave out spin–orbit coupling.", "The remaining notes are on the crystal's structure and ground state.", "r²SCAN can give a metal moments that are too large, or that the real one lacks, and can choose the wrong order."], "values": {"log_moment_slope_with_log_volume": 0.53, "hydrostatic_bulk_modulus_GPa": 239}, "structure": {"cell": {"a": 4.308, "c": 3.163}, "sites": [["Ta", "1a", 0, 0, 0], ["Mn", "1c", 0.5, 0.5, 0], ["Ru", "2e", 0, 0.5, 0.5]], "relaxed_in": "r²SCAN", "starting_structure": "a calculated one from the Open Quantum Materials Database"}, "ground_state": {"method": "r²SCAN", "program": "dft", "energy_above_hull_meV_per_atom": 0, "magnetic_order": "ferromagnetic"}, "notes_on_the_results": {"notes": ["With 2% less and more volume (steps of 0.02 in ln V), and the shape and atoms relaxed, in the same magnetic order, the pressure changes by +4.99 and −4.57 GPa, which is a bulk modulus of 239 GPa. Each 1% of volume changes a by 0.36% and c by 0.29%.", "The integral of the spin density's size, which is 1.14 μB per atom, changes by −1.06% when squeezed and by +1.05% when stretched, so d ln m/d ln V is 0.53. The net moment changes by −0.020 and +0.016 μB per formula unit."]}, "run_times": {"this_property": ["r²SCAN relaxation in a fixed cell, 5 runs (4 atoms, 3,388 k-points, spin-polarised, 1 step): 11 to 12 s each on 16 vCPUs (AMD EPYC), summing to 58 s."]}}